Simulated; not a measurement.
{"formula": "Gd3NbO4S3", "space_group": "Pna2_1", "property": "relaxed structure and formation energy", "method": {"name": "r²SCAN", "program": "dft", "known_error": "On oxides and halides in our tests, it missed measured formation enthalpies by 0.07 eV per atom and volumes by 1% on average. Its competing phases and elements may have used any of our builds. Put on one zero, their energies agreed within 0.13 meV per atom in nine of ten, but about one magnetic run in fifty ended in another state."}, "notes": ["A learned potential took the relaxation's first steps, and DFT finished it. No distortion of lower symmetry was looked for, except any that an order of spins or orbitals brings, so the crystal may be unstable against one.", "The hull is built from a list of measured and predicted phases of these elements, in the same method. Most of those were relaxed by a learned potential and then loosely by DFT, which in a few left the potential's cell as it was.", "In our tests the cohesive energies of 22 transition metals missed by 0.4 eV per atom on average, and a compound carries its elements' errors in proportion.", "A label such as Gd1 counts that element's sites, in the structure's order.", "Our list of phases has no other structure of this formula, so none was compared.", "The gap in r²SCAN is typically 20 to 30% too narrow, by our tests.", "r²SCAN can choose the wrong magnetic order, or give one to a crystal that really has none."], "caution": "Some of these results are doubtful; see the notes after them.", "structure": {"cell": {"a": 6.651, "b": 14.26, "c": 7.595}, "sites": [["Gd", "4a", 0.2172, 0.1558, 0], ["Gd", "4a", 0.2237, 0.918, 0.2441], ["Gd", "4a", 0.2267, 0.1644, 0.4892], ["Nb", "4a", 0.1802, 0.9279, 0.756], ["O", "4a", 0.1161, 0.8684, 0.9723], ["O", "4a", 0.1225, 0.887, 0.523], ["O", "4a", 0.1344, 0.0721, 0.2536], ["O", "4a", 0.1426, 0.0621, 0.7382], ["S", "4a", 0.0017, 0.2729, 0.7515], ["S", "4a", 0.0253, 0.4938, 0.4692], ["S", "4a", 0.0481, 0.2972, 0.2364]], "relaxed_in": "r²SCAN", "before_relaxation": {"source": "a measured one from the Crystallography Open Database", "space_group": "Pna2_1", "cell": {"a": 6.645, "b": 14.181, "c": 7.587}, "sites": [["Gd", "4a", 0.2184, 0.1576, 0], ["Gd", "4a", 0.2242, 0.9182, 0.2442], ["Gd", "4a", 0.2263, 0.1654, 0.489], ["Nb", "4a", 0.1836, 0.9275, 0.7535], ["O", "4a", 0.1202, 0.8677, 0.971], ["O", "4a", 0.1245, 0.8846, 0.523], ["O", "4a", 0.133, 0.0731, 0.2526], ["O", "4a", 0.1435, 0.0624, 0.739], ["S", "4a", 0.0013, 0.2728, 0.7498], ["S", "4a", 0.0209, 0.4946, 0.4722], ["S", "4a", 0.0457, 0.2973, 0.2373]]}}, "values": {"formation_energy_eV_per_atom": -2.948, "energy_above_hull_meV_per_atom": 0, "cohesive_energy_eV_per_atom": 6.47, "band_gap_eV": 2.64, "gap_is_direct": true, "least_direct_gap_eV": 2.64, "density_g_per_cm3": 6.68, "volume_Å3_per_atom": 16.37, "magnetic_order": "antiferromagnetic", "kind_of_order_is_decided_in_this_method": false, "net_moment_μB_per_formula_unit": 0.0, "dimensions_of_bonding": 3, "is_polar": true, "nearest_neighbours_Å": {"Nb–O": 1.9, "Gd–O": 2.27, "Nb–S": 2.6, "Gd–S": 2.76}, "neighbours": {"Gd1": "3 O (1 at 2.33, 1 at 2.35 and 1 at 2.45 Å) and 5 S at 2.86 to 2.93 Å", "Gd2": "4 O at 2.27 to 2.45 Å and 4 S at 2.76 to 3.11 Å [distorted GdO₄S₄ triangular dodecahedron]", "Gd3": "4 O (3 at 2.30 to 2.45 and 1 at 3.09 Å) and 5 S at 2.85 to 3.01 Å", "Nb": "4 O (2 at 1.90, 1 at 1.93 and 1 at 2.09 Å) and 3 S (1 at 2.60, 1 at 2.71 and 1 at 3.36 Å) [1 more S at 3.55 Å]", "O1": "1 Nb at 1.90 Å and 3 Gd (1 at 2.30, 1 at 2.33 and 1 at 3.09 Å)", "O2": "1 Nb at 1.90 Å and 2 Gd at 2.27 and 2.35 Å", "O3 and O4": "1 Nb at 1.93 to 2.09 Å and 3 Gd at 2.28 to 2.45 Å", "S1": "6 Gd at 2.76 to 3.11 Å", "S2": "2 Nb at 2.71 and 3.36 Å and 4 Gd at 2.88 to 3.01 Å", "S3": "1 Nb at 2.60 Å and 4 Gd (1 at 2.92, 2 at 2.93 and 1 at 2.95 Å)"}, "shortest_distances_of_other_pairs_Å": {"Gd–Nb": 3.47, "Gd–Gd": 3.67}, "lowest_mixture_of_other_formulas": [{"formula": "GdNbO4", "space_group": "C2/c", "share_of_atoms": 0.545, "formation_energy_eV_per_atom": -3.412, "structure_is_from": "the Materials Project"}, {"formula": "Gd2S3", "space_group": "Pnma", "share_of_atoms": 0.455, "formation_energy_eV_per_atom": -2.356, "structure_is_from": "the Materials Project"}], "energy_above_that_mixture_meV_per_atom": -15}, "measured": ["Measured at an unlisted temperature: a = 6.645 Å, b = 14.181 Å and c = 7.587 Å (Kabbour et al., Acta Crystallographica E, 2003; COD 2202287). The relaxed volume is 0.8% larger. In the measured cell, the relaxed fractional coordinates put every atom within 0.04 Å of its measured place.", "Measured: volume 16.25 Å³/atom (293 K, diffraction)."], "notes_on_the_results": {"notes": ["Through its 3 O and 5 S, Gd1 shares faces with 3 Gd, edges with 5 Gd and 3 Nb, and corners with 5 Gd and 1 Nb. Through its 4 O and 4 S, Gd2 shares faces with 3 Gd, edges with 5 Gd and 4 Nb, and corners with 4 Gd. Through its 4 O and 5 S, Gd3 shares faces with 6 Gd, edges with 2 Gd and 4 Nb, and corners with 5 Gd. Through its 4 O and 3 S, Nb shares edges with 11 Gd, and corners with 1 Gd and 2 Nb.", "The formation energy is relative to ferromagnetic hcp Gd, bcc Nb, O₂ molecules and orthorhombic S₈.", "The relaxed crystal is itself among the listed phases, one from the Materials Project, and the Materials Project or the COD lists a sample in its space group.", "The magnetic order is undecided, since the lowest states are too close to rank with confidence.", "The band gap is direct, at Γ."]}, "run_times": {"relaxation_and_ground_state": ["The learned potential PET-OMat, first guess at the structure, which DFT may not use (44 atoms): 9 s on 4 vCPUs (Intel Xeon).", "r²SCAN single point, 85 runs (spin-polarised): from 17 s (44 atoms, 18 k-points, light settings) to 92 s (44 atoms, 60 k-points) on 16 vCPUs, summing to 48 min.", "r²SCAN relaxation (44 atoms, 18 k-points, spin-polarised, 6 steps): 69 s on 16 vCPUs (AMD EPYC).", "r²SCAN single point with band energies, 2 runs (44 atoms, 60 k-points, spin-polarised): 98 s (bands at 10 k-points) and 2.9 min (bands at 42 k-points) on 16 vCPUs (AMD EPYC).", "Together these used 14 vCPU-hours."]}}